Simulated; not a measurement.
{"formula": "SrZnPH", "space_group": "P4/nmm", "property": "electric field gradients and quadrupole couplings", "method": {"name": "r²SCAN", "program": "dft", "known_error": "In our tests on 74 crystals, 83 quadrupole couplings of various elements lay typically 10% from the measured ones, and within 25% four times in five, though small ones can be far off."}, "notes": ["The gradients are for atoms at rest. Vzz is the tensor's principal value of largest size. A coupling is the size of eQVzz/h, for the isotope's tabulated quadrupole moment Q (Stone, IAEA, INDC(NDS)-0833, 2021).", "Our tests had no ²H.", "The remaining notes are on the crystal's structure and ground state.", "The gap in r²SCAN is typically 20 to 30% too narrow, by our tests."], "caution": "The crystal's structure or ground state is in some doubt; see the notes after the results.", "structure": {"origin_choice": 2, "cell": {"a": 4.009, "c": 8.894}, "sites": [["Sr", "2c", 0.25, 0.25, 0.3408], ["Zn", "2a", 0.75, 0.25, 0], ["P", "2c", 0.25, 0.25, 0.8367], ["H", "2b", 0.75, 0.25, 0.5]], "relaxed_in": "r²SCAN", "starting_structure": "a calculated one, made by putting other elements into a structure from the Materials Project or the Crystallography Open Database and relaxing it with the learned potential PET-OMat"}, "values": {"sites": {"Sr": {"Vzz_1e21_V_per_m2": 2.04, "asymmetry": 0.0, "isotope": "87Sr", "quadrupole_coupling_size_MHz": 15.1, "highest_NQR_line_MHz": 2.51}, "Zn": {"Vzz_1e21_V_per_m2": -0.6, "asymmetry": 0.0, "Vzz_axis": "along c", "isotope": "67Zn", "quadrupole_coupling_size_MHz": 1.77, "highest_NQR_line_MHz": 0.53}, "P": {"Vzz_1e21_V_per_m2": -0.41, "asymmetry": 0.0}, "H": {"Vzz_1e21_V_per_m2": 0.0}}}, "ground_state": {"method": "r²SCAN", "program": "dft", "energy_above_hull_meV_per_atom": 48, "magnetic_order": "none"}, "notes_on_the_results": {"notes": ["At H, Vzz is under 0.005 in size, and is counted as zero.", "The remaining notes are on the crystal's structure and ground state.", "The crystal lies 48 meV per atom above another structure of this formula, one from Alexandria in space group P6_3mc."]}, "run_times": {"this_property": ["r²SCAN single point with electric field gradients (8 atoms, 294 k-points): 6 s on 4 vCPUs (Intel Xeon)."]}}